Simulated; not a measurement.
{"formula": "Li4NiPtO6", "space_group": "C2", "property": "band gap", "method": {"name": "HSE06, without phonons or spin–orbit coupling, but for the values that name the coupling", "program": "dft", "known_error": "In our tests on eight compounds of Cr, Fe, Co or Ni without moments, HSE06's gap was always wider than the measured one, by 0.5 to 2.3 eV, about as much as it lay above plain r²SCAN's."}, "notes": ["If this gap lies between the filled and the empty d levels of Ni, HSE06 may overstate it, since in pyrite it sets such levels over 1 eV farther apart than GW does (Zhang and Jiang, 2021, Front. Chem. 9, 747972).", "Coordinates of k are in the reciprocal axes of the conventional cell."], "structure": {"cell": {"a": 5.012, "b": 8.697, "c": 4.994, "beta": 109.46}, "sites": [["Li", "2a", 0, 0, 0], ["Li", "2a", 0, 0.3281, 0], ["Li", "2a", 0, 0.6487, 0], ["Li", "2b", 0, 0.1609, 0.5], ["Ni", "2b", 0, 0.4935, 0.5], ["Pt", "2b", 0, 0.8268, 0.5], ["O", "4c", 0.2255, 0.6512, 0.7294], ["O", "4c", 0.237, 0.4898, 0.2749], ["O", "4c", 0.2631, 0.8404, 0.2716]], "relaxed_in": "r²SCAN+U (U = 2.4 eV on Ni)", "starting_structure": "a calculated one from the Open Quantum Materials Database"}, "values": {"band_gap_eV": 2.2, "gap_type": "indirect", "valence_top_at": "zone-boundary point k = (0, 1, 0)", "conduction_bottom_at": "zone-boundary point k = (0, 1, 0.5)", "least_direct_gap_eV": 2.45, "least_direct_gap_at": "zone-boundary point k = (0, 1, 0.5)", "band_gap_with_spin_orbit_eV": 2.11}, "ground_state": {"method": "r²SCAN+U", "program": "dft", "energy_above_hull_meV_per_atom": 0, "band_gap_eV": 1.03, "band_gap_with_spin_orbit_eV": 0.97, "magnetic_order": "none"}, "notes_on_the_results": {"notes": ["The gap with spin–orbit coupling is HSE06's, less the 0.09 eV that the coupling takes from the gap in r²SCAN on this structure."]}, "run_times": {"this_property": ["HSE06 single point with band energies (12 atoms, 135 k-points, bands at 8 k-points): 22 s on 16 vCPUs (Intel Xeon).", "r²SCAN single point, 2 runs (12 atoms): 10 s (100 k-points) and 30 s (448 k-points) on 4 vCPUs (Intel Xeon).", "r²SCAN single point with band energies (12 atoms, 100 k-points, bands at 194 k-points): 15 s on 16 vCPUs (Intel Xeon).", "r²SCAN single point with band energies, 2 runs (12 atoms, 100 k-points): 13 s (bands at 33 k-points) and 15 s (bands at 30 k-points) on 4 vCPUs (Intel Xeon).", "r²SCAN+SOC single point with band energies (12 atoms, 100 k-points, with a search for the band edges over many further k-points): 33 s on 16 vCPUs (Intel Xeon).", "Together these used 23 vCPU-minutes.", "Of these, the runs added for a hybrid functional (methods run: HSE06) used 5.9 vCPU-minutes.", "Of these, the runs added for a study of the band edges with spin–orbit coupling (methods run: r²SCAN, r²SCAN+SOC) used 17 vCPU-minutes.", "A calculation may also rest on runs that weren't added for it."]}}